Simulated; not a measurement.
{"formula": "CaSnGe", "space_group": "Cmcm", "property": "relaxed structure and formation energy", "method": {"name": "r²SCAN", "program": "dft", "known_error": "On alloys and other crystals with few anions or none in our tests, it missed measured formation enthalpies by 0.05 eV per atom and volumes by 1.5% on average. Its competing phases and elements may have used any of our builds. Put on one zero, their energies agreed within 0.13 meV per atom in nine of ten, but about one magnetic run in fifty ended in another state."}, "notes": ["A learned potential took the relaxation's first steps, and DFT finished it. No distortion of lower symmetry was looked for, except any that an order of spins or orbitals brings, so the crystal may be unstable against one.", "The values with spin–orbit coupling rest on a further run, with no atom moved. All the others leave it out.", "The hull is built from a list of measured and predicted phases of these elements, in the same method. Most of those were relaxed by a learned potential and then loosely by DFT, which in a few left the potential's cell as it was.", "The states at the Fermi level are averaged over about 0.1 eV.", "The formation energy is relative to fcc Ca, grey Sn and diamond Ge.", "Our list of phases has no other structure of this formula, so none was compared.", "r²SCAN puts grey tin, the reference for Sn, about 0.1 eV per atom too far below white tin, the metal (against the real difference in Mehl et al., arXiv:2010.07168). So a metal's formation energy can be about 0.1 eV too high for each Sn atom, as our fit to measured intermetallics also finds, with a wide scatter. That changes its energy above the hull only where elemental Sn is a competing phase."], "values": {"formation_energy_eV_per_atom": -0.45, "energy_above_hull_meV_per_atom": 104, "cohesive_energy_eV_per_atom": 3.52, "band_gap_eV": 0.0, "states_at_fermi_level_per_eV_per_atom": 0.41, "unenhanced_sommerfeld_coefficient_mJ_per_K2_per_mol_of_atoms": 0.97, "density_g_per_cm3": 5.02, "volume_Å3_per_atom": 25.5, "magnetic_order": "none", "formation_energy_with_spin_orbit_eV_per_atom": -0.45, "band_gap_with_spin_orbit_eV": 0.0, "states_at_fermi_level_with_spin_orbit_per_eV_per_atom": 0.41, "dimensions_of_bonding": 3, "is_polar": false, "nearest_neighbours_Å": {"Ge–Ge": 2.57, "Sn–Ge": 3.03, "Ca–Ge": 3.07}, "neighbours": {"Ca": "6 Ge (4 at 3.07 and 2 at 3.25 Å) and 5 Sn (1 at 3.35 and 4 at 3.66 Å)", "Sn": "1 Ge at 3.03 Å, 4 Sn at 3.17 Å and 5 Ca (1 at 3.35 and 4 at 3.66 Å)", "Ge": "2 Ge at 2.57 Å (104° apart), 1 Sn at 3.03 Å and 6 Ca (4 at 3.07 and 2 at 3.25 Å)"}, "shortest_distances_of_other_pairs_Å": {"Ca–Ca": 3.87}, "lowest_mixture_of_other_formulas": [{"formula": "CaGe2", "space_group": "R-3m", "share_of_atoms": 0.5, "formation_energy_eV_per_atom": -0.56, "structure_is_from": "the Materials Project"}, {"formula": "CaSn2", "space_group": "R-3m", "share_of_atoms": 0.5, "formation_energy_eV_per_atom": -0.548, "structure_is_by_analogy": true}], "energy_above_that_mixture_meV_per_atom": 104}, "structure": {"cell": {"a": 4.294, "b": 17.652, "c": 4.037}, "sites": [["Ca", "4c", 0, 0.0935, 0.25], ["Sn", "4c", 0, 0.2834, 0.25], ["Ge", "4c", 0, 0.455, 0.25]], "relaxed_in": "r²SCAN", "before_relaxation": {"source": "a calculated one from the Alexandria database", "space_group": "Cmcm", "cell": {"a": 4.32, "b": 17.666, "c": 4.073}, "sites": [["Ca", "4c", 0, 0.0934, 0.25], ["Sn", "4c", 0, 0.2843, 0.25], ["Ge", "4c", 0, 0.4543, 0.25]]}}, "notes_on_the_results": {"notes": ["No lower state came from starting with parallel or opposed spins."]}, "run_times": {"relaxation_and_ground_state": ["The learned potential PET-MAD, first guess at the structure, which DFT may not use (6 atoms): 13 s on 4 vCPUs (AMD EPYC).", "r²SCAN single point, 10 runs: from 11 s (6 atoms, 200 k-points, light settings) to 36 s (12 atoms, 96 k-points, spin-polarised, light settings) on 4 vCPUs (Intel Xeon), summing to 3.2 min.", "r²SCAN single point, 3 runs (12 atoms, spin-polarised, light settings): from 7 s (100 k-points) to 12 s (144 k-points) on 16 vCPUs (AMD EPYC), summing to 28 s.", "r²SCAN relaxation (6 atoms, 280 k-points, 7 steps): 35 s on 4 vCPUs (Intel Xeon).", "r²SCAN relaxation (6 atoms, 540 k-points, 6 steps): 17 s on 16 vCPUs (AMD EPYC).", "r²SCAN single point with band energies (6 atoms, 270 k-points, bands at 254 k-points): 7 s on 16 vCPUs (AMD EPYC).", "r²SCAN single point with density of states (6 atoms, 189 k-points, 1,512-point k-mesh for the density of states): 14 s on 16 vCPUs (Intel Xeon).", "r²SCAN+SOC single point with density of states (6 atoms, 189 k-points, 1,512-point k-mesh for the density of states): 22 s on 16 vCPUs (AMD EPYC).", "Together these used 39 vCPU-minutes."]}}